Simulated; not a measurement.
{"formula": "PtGeSe", "space_group": "Pca2_1", "property": "point defect", "of": {"defect": "Ge vacancy"}, "method": {"name": "DD-RSH-CAM supercell at one k-point, with the atoms held where r²SCAN left them after a search in PBEsol, and corrected for its size", "program": "VASP 6.6.1, with our DFT code for the band gap and the permittivities, our DFT code for the step to the valence-band top, and pydefect 0.10.1 for the correction", "known_error": "This sort of defect wasn't checked systematically, but donors' levels deeper than 0.1 eV were 0.4 eV from measured ones on average, and anion vacancies' 0.2 eV. Any check of this hybrid's levels against measurement, here or in the notes, used r²SCAN's step from the supercell's highest filled level to the valence-band top. None was repeated with the hybrid's own step, which is used here. That step is calculated in our DFT code, and is taken to be the same in VASP."}, "notes": ["Charges from +2 to −4 were calculated, in a supercell of 48 atoms whose images lie 10.5 Å apart. There, at one mean-value k-point, away from Γ, VASP relaxed 24 defect structures with PBEsol, and then, with r²SCAN, the best at each charge that the defect held. A relaxation stops, often at its first step in the second functional, once it is predicted to gain under 4 meV more in the first or 8 meV in the second, and that gain is counted. One that runs out of steps may have up to 50 meV left. The size correction (after Kumagai and Oba) uses a static permittivity of 23 to 26 by axis.", "This method has missed carriers that trap themselves on low-spin Co in its oxides, so it may miss one on Pt here, and a level near a band edge may in truth be deeper."], "caution": "Some of these results are doubtful; see the notes after them.", "structure": {"cell": {"a": 6.054, "b": 6.111, "c": 6.025}, "sites": [["Pt", "4a", -0.0095, 0.2605, 0], ["Ge", "4a", 0.1177, 0.6253, 0.1212], ["Se", "4a", 0.1166, 0.1368, 0.3886]], "relaxed_in": "r²SCAN", "starting_structure": "a measured one from the Crystallography Open Database"}, "values": {"host_band_gap_eV": 0.65, "stable_charges": [2, 1, 0], "transition_levels": [{"charges": "+2/+1", "above_valence_band_eV": null, "below_conduction_band_eV": null}, {"charges": "+1/0", "above_valence_band_eV": null, "below_conduction_band_eV": null}]}, "ground_state": {"method": "r²SCAN", "program": "our DFT code", "energy_above_hull_meV_per_atom": 0, "magnetic_order": "none"}, "notes_on_the_results": {"notes": ["VASP then ran DD-RSH-CAM on three of the defect's structures and on the perfect cell, with the atoms held. Those are the states that were stable in r²SCAN or might become so, and the hybrid hasn't tested any other charge. The valence-band top is the perfect cell's highest level, moved by DD-RSH-CAM's own step from its k-point to the true top, and the gap of 0.6 eV is DD-RSH-CAM's by our DFT code. These values leave out spin–orbit coupling, which hardly changes the ground state's gap. The step from the perfect cell's highest filled level to the valence-band top is 0.41 eV, by two DD-RSH-CAM runs in our DFT code on r²SCAN's structures: the perfect supercell at its one k-point, and the crystal's own cell on a k-mesh. Having only one k-point shifts that level, usually downwards through the exact exchange, and counting the step from it cancels that error. DD-RSH-CAM's share of exact exchange falls from 100% at short range to 5% at long range, which is the inverse of the crystal's electronic permittivity, and is half way between at 0.4 Å. Where a band edge is made of d levels whose shell isn't full, DD-RSH-CAM's gap can be far too wide: by 1 to 3 eV in the monoxides from MnO to NiO (Liu et al., 2020, J. Phys.: Condens. Matter 32, 015502). In our tests it is 0.7 eV too wide in TiO₂, whose shell is empty, and in LiCoO₂, whose cobalt has no moment, it is 6.5 eV where HSE06 gives 4.2.", "A carrier is widely spread in the hybrid. In so small a cell its exchange with itself and the size correction then make its level too deep, so that isn't settled.", "As the Fermi level rises through the gap, the defect's charge goes from +2 to +1, then 0. (+2/+1) isn't settled, and came out 0.46 eV above the valence-band top and 0.19 eV below the conduction-band bottom. (+1/0) isn't settled, and came out 0.61 eV above the valence-band top and 0.04 eV below the conduction-band bottom. No negative state was found to be stable in the gap.", "Counting from the valence-band top, the study from r²SCAN's energies, in HSE06's gap of 0.9 eV, has (+2/+1) at 0.69 eV; (+1/0) at 0.85 eV. That puts (+2/+1) 0.16 eV and (+1/0) 0.00 eV below HSE06's conduction-band bottom.", "At a charge of 0, one Se atom nearby moves 2.2 Å, into the empty site, and then has 3 Pt at 2.53 Å. At a charge of +1, with one unpaired electron and 40% of the atoms' spin on three Pt and one Ge, one Se atom nearby moves 2.2 Å, into the empty site, and then has 3 Pt at 2.54 Å. At a charge of +2, one Se atom nearby moves 2.2 Å, into the empty site, and then has 3 Pt at 2.53 to 2.55 Å.", "At a charge of +1 and 0 a carrier has a wide orbital, which in so small a cell gains up to 0.11 eV too much by exchange with itself, so it may be bound that much less.", "At a charge of 0, +1 and +2 it has in effect become Se on Ge's site beside a vacancy of Se. No barrier to that change was calculated, so a plain vacancy may persist, with other levels. Only the nearest neighbours are listed, so longer bonds may be left out.", "The remaining notes are on the crystal's structure and ground state.", "At its size, the gap in r²SCAN is typically 20 to 40% too narrow, by our tests, and can be under half the real one."]}, "run_times": {"this_property": ["Our DFT code, r²SCAN DFPT permittivity and Born charges with their ground state (12 atoms, 96 k-points, 8×8×8 k-mesh for the density and further k-points of its own for the field's response): 2.2 min on 16 vCPUs (AMD EPYC).", "Our DFT code, RPA@r²SCAN dielectric matrix at one q-point with its ground state (12 atoms, 2 k-points, 930 empty bands, 150 eV screening cutoff): 17 s on 16 vCPUs (AMD EPYC).", "Our DFT code, DD-RSH-CAM single point, 2 runs (12 atoms, 5×5×5 k-mesh): 4.4 to 5.4 min each on 16 vCPUs (AMD EPYC).", "Our DFT code, DD-RSH-CAM's screened stand-in single point with band energies (12 atoms, 5×5×5 k-mesh, bands at 6 k-points): 6.4 min on 16 vCPUs (AMD EPYC).", "Our DFT code, HSE06 single point with band energies (12 atoms, 5×5×5 k-mesh, bands at 6 k-points): 4.4 min on 16 vCPUs (AMD EPYC).", "Our DFT code, HSE06 single point (12 atoms, 5×5×5 k-mesh): 2.8 min on 16 vCPUs (AMD EPYC).", "Our DFT code, r²SCAN single point with band energies (12 atoms, 5×5×5 k-mesh, bands at 4 k-points): 18 s on 4 vCPUs (AMD EPYC).", "Our DFT code, r²SCAN DFPT Γ-point phonons, permittivity and Born charges with their ground state (12 atoms, 96 k-points, 8×8×8 k-mesh for the density and further k-points of its own for the field's response): 3.2 min on 16 vCPUs (AMD EPYC).", "pydefect, finite-size charge corrections, 27 runs: 1 to 3 s each on 4 vCPUs (AMD EPYC), summing to 59 s.", "Our DFT code, DD-RSH-CAM single point of the perfect supercell for the step to the valence-band top (48 atoms, 1 k-point): 16 s on 16 vCPUs (Intel Xeon).", "Our DFT code, DD-RSH-CAM single point with band edges for the step to the valence-band top (12 atoms, 64 k-points): 27 s on 16 vCPUs (Intel Xeon).", "Its runs, timed or not, include those on the perfect crystal, and the semilocal search for the defect's structures."]}}